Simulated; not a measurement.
{"formula": "Y3MgN", "space_group": "R-3c", "property": "plasma frequency and Fermi velocity", "method": {"name": "r²SCAN", "program": "The DFT code and BoltzTraP2 26.3.1", "known_error": "In our tests on 28 metals, its plasma frequencies missed the measured ones by 13% in the median and were mostly too high, most of all in the magnets Fe and FeSn, at 1.7 and 2.6 times the measured."}, "notes": ["BoltzTraP2 interpolated the bands from 1834 irreducible k-points. The sums over the Fermi surface are at 300 K, without spin–orbit coupling. The plasma frequency is Drude's, unscreened. All electrons are taken to have one mean free path λ, which isn't calculated. Correlations that make electrons heavier are left out."], "values": {"plasma_frequency_eV": 1.06, "rms_fermi_velocity_1e5_m_per_s": 1.55, "resistivity_times_mean_free_path_1e-16_ohm_m2": 76.1, "lowest_plasma_frequency_eV": 0.99, "highest_plasma_frequency_eV": 1.09, "resistivity_times_mean_free_path_along_best_axis_1e-16_ohm_m2": 72.3, "resistivity_times_mean_free_path_along_worst_axis_1e-16_ohm_m2": 85.2}, "structure": {"cell": {"a": 6.889, "c": 16.915}, "sites": [["Y", "18e", 0.479, 0, 0.25], ["Mg", "6a", 0, 0, 0.25], ["N", "6b", 0, 0, 0]], "relaxed_in": "r²SCAN", "starting_structure": "a calculated one from the Alexandria database"}, "ground_state": {"method": "r²SCAN", "program": "dft", "energy_above_hull_meV_per_atom": 0, "magnetic_order": "none"}, "notes_on_the_results": {"notes": ["The plasma frequency is 1.09 eV in the ab plane and 0.99 along c, with a root mean square of 1.06. On their own k-mesh, these sums have 0.42 states per eV and atom at the Fermi level.", "The resistivity times λ is 72.3 × 10⁻¹⁶ Ω m² in the ab plane and 85.2 along c, with a harmonic mean of 76.1."]}, "run_times": {"this_property": ["r²SCAN single point with band energies (10 atoms, 6×6×6 k-mesh, bands at 44 k-points): 15 s on 4 vCPUs (AMD EPYC).", "r²SCAN single point with band energies, 8 runs (10 atoms, 6×6×6 k-mesh): from 8 s (bands at 111 k-points) to 43 s (bands at 1,834 k-points) on 16 vCPUs (AMD EPYC), summing to 2.3 min.", "BoltzTraP2, band interpolation and Boltzmann transport, 5 runs (10 atoms, 6 bands): from 3 s (44 irreducible k-points) to 18 s (1,834 irreducible k-points) on 4 vCPUs (Intel Xeon), summing to 33 s.", "Together these used 41 vCPU-minutes."]}}